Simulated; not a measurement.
{"formula": "CsUMoO6", "space_group": "Imma", "property": "relaxed structure and formation energy", "method": {"name": "r²SCAN+U (U = 1 eV on uranium and 2.7 eV on Mo)", "program": "dft", "known_error": "On oxides and halides of Ce and uranium in our tests, it missed measured formation enthalpies by 0.04 eV per atom on average."}, "notes": ["A learned potential took the relaxation's first steps, and DFT finished it. No distortion of lower symmetry was looked for, except any that an order of spins or orbitals brings, so the crystal may be unstable against one.", "The values with spin–orbit coupling rest on a further run, with no atom moved and the spins started along c. All the others leave it out.", "The hull is built from a list of measured and predicted phases of these elements, in the same method. Most of those were relaxed by a learned potential and then loosely by DFT, which in a few left the potential's cell as it was.", "The energies of the metals with a U, and of O₂, F₂ and Cl₂, each have a shift that is fitted to measured formation enthalpies.", "A label such as O1 counts that element's sites, in the structure's order.", "The formation energy is relative to bcc Cs, uranium's fitted energy, Mo's fitted energy and O₂'s fitted energy.", "Our list of phases has no other structure of this formula, so none was compared.", "Uranium has no stable isotope, so this crystal is radioactive.", "Its two gaps alone don't show whether spin–orbit coupling has inverted the bands.", "The formation energy isn't corrected for spin–orbit coupling.", "The gap in r²SCAN+U may be too narrow, but a U on Mo or W can also open a gap in a crystal that is really a metal.", "r²SCAN+U can choose the wrong magnetic order, or give one to a crystal that really has none.", "A U can give moments to a compound with one d electron that really has none, as it does the metal SrVO₃, and VO₂, whose ions really pair."], "caution": "Some of these results are doubtful; see the notes after them.", "values": {"formation_energy_eV_per_atom": -2.584, "energy_above_hull_meV_per_atom": 77, "band_gap_eV": 0.07, "gap_is_direct": false, "least_direct_gap_eV": 0.16, "density_g_per_cm3": 6.04, "volume_Å3_per_atom": 17.2, "magnetic_order": "ferromagnetic", "kind_of_order_is_decided_in_this_method": false, "net_moment_μB_per_formula_unit": 1.0, "band_gap_with_spin_orbit_eV": 0.15, "dimensions_of_bonding": 3, "is_polar": false, "nearest_neighbours_Å": {"Mo–O": 1.91, "U–O": 2.06, "Cs–O": 3.29}, "neighbours": {"Cs": "12 O at 3.29 to 3.73 Å [6 more O at 3.99 to 4.03 Å]", "U": "6 O (4 at 2.06 and 2 at 2.12 Å) [UO₆ octahedron]", "Mo": "6 O (2 at 1.91 and 4 at 1.98 Å) [MoO₆ octahedron]", "O1": "2 Mo at 1.91 Å (147° apart) and 1 Cs at 3.45 Å", "O2": "2 U at 2.12 Å (136° apart) and 3 Cs (1 at 3.29 and 2 at 3.69 Å)", "O3": "1 Mo at 1.98 Å, 1 U at 2.06 Å and 2 Cs at 3.35 and 3.73 Å"}, "shortest_distances_of_other_pairs_Å": {"Mo–Mo": 3.66, "U–Mo": 3.8, "U–U": 3.94}, "lowest_mixture_of_other_formulas": [{"formula": "Cs2UMo2O10", "space_group": "Pbca", "share_of_atoms": 0.417, "formation_energy_eV_per_atom": -2.445}, {"formula": "Cs6UMo4O18", "space_group": "P-1", "share_of_atoms": 0.269, "formation_energy_eV_per_atom": -2.335}, {"formula": "U2O5", "space_group": "C2/c", "share_of_atoms": 0.259, "formation_energy_eV_per_atom": -3.477, "structure_is_by_analogy": true}, {"formula": "MoO2", "space_group": "P4_2/mnm", "share_of_atoms": 0.056, "formation_energy_eV_per_atom": -2.052, "structure_is_from": "the Materials Project"}], "energy_above_that_mixture_meV_per_atom": 77}, "structure": {"cell": {"a": 7.314, "b": 7.871, "c": 10.759}, "sites": [["Cs", "4e", 0, 0.25, 0.6202], ["U", "4a", 0, 0, 0], ["Mo", "4c", 0.25, 0.25, 0.25], ["O", "4e", 0, 0.25, 0.2998], ["O", "4e", 0, 0.25, 0.9256], ["O", "16j", 0.1982, 0.0705, 0.126]], "relaxed_in": "r²SCAN+U (U = 1 eV on uranium and 2.7 eV on Mo)", "before_relaxation": {"source": "a calculated one from the Alexandria database", "space_group": "Imma", "cell": {"a": 7.425, "b": 7.93, "c": 10.915}, "sites": [["Cs", "4e", 0, 0.25, 0.6243], ["U", "4a", 0, 0, 0], ["Mo", "4c", 0.25, 0.25, 0.25], ["O", "4e", 0, 0.25, 0.3016], ["O", "4e", 0, 0.25, 0.928], ["O", "16j", 0.1951, 0.0688, 0.1258]]}}, "notes_on_the_results": {"notes": ["Through its 6 O, U shares corners with 2 U (U–O–U 136°) and 4 Mo. Through its 6 O, Mo shares corners with 4 U and 2 Mo (Mo–O–Mo 147°). That count leaves out Cs.", "The magnetic order is undecided, since the lowest states are too close to rank with confidence.", "The gap depends on the order: in r²SCAN+U and on the same k-points, another state, with opposed spins and no net moment, has a gap of 0.31 eV.", "Occupations of the f and d shells' natural orbitals, out of 1 for each spin, with U = 2.7 eV on Mo and 1 eV on uranium: U, majority 0.33, 0.32, 0.24, 0.18, 0.14, 0.12, 0.00 and minority 0.28, 0.26, 0.24, 0.13 × 2, 0.12, 0.00; Mo, majority 0.93, 0.40, 0.38, 0.34, 0.33 and minority 0.38, 0.37, 0.28, 0.27, 0.21.", "The electrons with a U may settle in several states, and this is the lowest that a search found in this cell.", "The band gap is indirect, from a point near k = (0.44, 0, 0) to the zone-boundary point k = (0, 0, 1). Both edges of the gap belong to the majority spin. The least direct gap within one spin lies at the zone-boundary point k = (0, 0, 1). Here k is in the reciprocal axes of the conventional cell."]}, "run_times": {"relaxation_and_ground_state": ["The learned potential PET-OMat, first guess at the structure, which DFT may not use (18 atoms): 12 s on 4 vCPUs (AMD EPYC).", "r²SCAN+U single point, 5 runs (18 atoms): from 30 s (16 k-points, spin-polarised, light settings) to 2.1 min (45 k-points, spin-polarised) on 4 vCPUs (Intel Xeon), summing to 5.3 min.", "r²SCAN+U single point, 14 runs: from 17 s (18 atoms, 108 k-points, spin-polarised, light settings) to 8.7 min (36 atoms, 160 k-points, spin-polarised) on 16 vCPUs (Intel Xeon), summing to 24 min.", "r²SCAN+U search for the lowest filling of the orbitals, 2 runs (18 atoms, 2×2×2 k-mesh, spin-polarised, light settings): 31 s to 2.7 min each on 4 vCPUs (Intel Xeon).", "r²SCAN+U relaxation, 3 runs (18 atoms): from 57 s (5×5×5 k-mesh, spin-polarised, 2 steps) to 93 s (5×5×5 k-mesh, 7 steps) on 16 vCPUs (Intel Xeon), summing to 3.7 min.", "r²SCAN+U single point with band energies, 4 runs (18 atoms, spin-polarised): from 46 s (108 k-points, bands at 14 k-points) to 1.7 min (320 k-points, bands at 18 k-points) on 16 vCPUs (Intel Xeon), summing to 5.0 min.", "r²SCAN+U+SOC single point with band energies, 2 runs (18 atoms, 108 k-points): 3.3 min (bands at 14 k-points) and 13 min (with a search for the band edges over many further k-points) on 16 vCPUs (Intel Xeon).", "Together these used 13 vCPU-hours."]}}